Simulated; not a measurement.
{"formula": "LiIn2GaF6", "space_group": "Fm-3m", "property": "electric field gradients and quadrupole couplings", "method": {"name": "r²SCAN", "program": "dft", "known_error": "In our tests on 74 crystals, 83 quadrupole couplings of various elements lay typically 10% from the measured ones, and within 25% four times in five, though small ones can be far off."}, "notes": ["The gradients are for atoms at rest. Vzz is the tensor's principal value of largest size.", "Spin–orbit coupling is left out, which can move the gradients at and beside In. In our tests it moved some heavy elements' by next to nothing, and Bi's in Bi₂Se₃ by over half.", "The remaining notes are on the crystal's structure and ground state.", "The gap of a halide in r²SCAN is typically 25 to 35% too narrow, by our tests."], "structure": {"cell": {"a": 8.187}, "sites": [["Li", "4a", 0, 0, 0], ["In", "8c", 0.25, 0.25, 0.25], ["Ga", "4b", 0.5, 0.5, 0.5], ["F", "24e", 0.266, 0, 0]], "relaxed_in": "r²SCAN", "starting_structure": "a calculated one from the Alexandria database"}, "values": {"sites": {"Li": {"Vzz_1e21_V_per_m2": 0.0}, "In": {"Vzz_1e21_V_per_m2": 0.0}, "Ga": {"Vzz_1e21_V_per_m2": 0.0}, "F": {"Vzz_1e21_V_per_m2": 8.91, "asymmetry": 0.0, "Vzz_axis": "along ⟨100⟩ (towards a neighbouring Ga)"}}}, "ground_state": {"method": "r²SCAN", "program": "dft", "energy_above_hull_meV_per_atom": 64, "magnetic_order": "none"}, "notes_on_the_results": {"notes": ["Among the atoms of F, Vzz lies along 3 different directions.", "By Löwdin's projections, F's p orbital along the axis of Vzz holds 1.82 electrons, and the two across it 1.91 each on average. These counts move charge from anions to cations, so they compare only between sites with like neighbours, and to about 0.03 electron. In our tests an imbalance of under 0.2 electron followed the gradient poorly."]}, "run_times": {"this_property": ["r²SCAN single point with electric field gradients (10 atoms, 7×7×7 k-mesh): 7 s on 4 vCPUs (Intel Xeon).", "r²SCAN single point (10 atoms, 7×7×7 k-mesh): 9 s on 4 vCPUs (Intel Xeon).", "Together these used 64 vCPU-seconds."]}}